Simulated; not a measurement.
{"material": "amorphous Tm₀.₉Ga₀.₁O₁.₅ on GaN", "family": "amorphous insulators on GaN and silicon carbide", "design": {"channel": "GaN", "host": "Tm", "guest": "Ga", "share": 0.1, "nitrogen": 0}, "what": "one periodic stack of partly crystallised Tm₀.₉Ga₀.₁O₁.₅ and GaN(0001), with two interfaces", "formula": "Ga124Tm38H18N120O72", "method": "Quenched from the melt with the learned potential PET-MAD, and partly relaxed in r²SCAN (our DFT code) with the channel's inner planes held. The barriers use this stack's line-up, HSE06 edges for the channel, and dielectric-dependent PBE0 edges for the vibrating glass. The channel is two mirrored halves, whose backs are capped with hydrogen and face each other across a gap.", "check_against_measurements": {"summary": "Barriers for holes were compared with 18 photoemission values from three groups, mostly of simple oxides on GaN. A change of insulator within one group's values was 0.63 eV off, against 1.03 eV for predicting no change, but among the metal oxides alone it was hardly better than predicting no change. Barriers for electrons failed the same check (1.6 eV off, no better than no change), and oxynitrides, the interface's own dipole and the other properties are unchecked.", "properties": {"barrier for holes": {"bar": "missed, with an error in a change of 0.63 eV, where 0.5 was allowed and predicting no change gives 1.03", "least_change_taken_as_resolved": "0.65 eV"}}, "failed": {"barrier for electrons": "an error in a change of 1.63 eV, against a bar of 0.50 and 1.60 for predicting no change"}}, "known_limit": "Against 12 measured cases on GaN and SiC, ten of this method's conduction edges were within about 0.8 eV, as often high as low. MgO's was about 3 eV too low, and that of an oxide of Al and Ti 1.5 eV too high. So a change in the barrier for electrons between insulators was no better than predicting none. Where our DFT code holds a lanthanide's 4f shell in the core, it uses pslibrary's PAW files with an added f projector. That projector was set by agreement with VASP, so a repeat in VASP isn't wholly independent.", "caveats": ["The learned potential treated Tm as Lu. DFT has Tm with its 4f shell in the core, so the edges leave out any 4f levels.", "By our own rule, a cell is partly crystallised if its cations' strongest Bragg peak is over half a perfect crystal's. Glassy ones have 0.15 to 0.4 of it, and some lie between.", "The hybrid's gaps of these glasses can miss those of real films by about 2 eV either way. Silica's is 9.9 eV against a measured 8.9 (Afanas'ev and Stesmans, 2000), and MgO's barriers on GaN are 2.3 eV for holes and 0.1 for electrons, against a measured 1.2 and 2.8 (Supardan and colleagues, 2019)."], "quench_ps": 13.8, "partly_crystallised": true, "strongest_bragg_peak_of_the_cations": 0.566, "barriers_ev": {"electrons": 1.449, "holes": 1.059}, "r2scan_gap_at_one_k_point_ev": 2.244, "largest_force_left_ev_angstrom": 0.08, "structure_from_learned_potential": {"lattice_angstrom": [[9.567, 5.524, 0.0], [-9.567, 5.524, 0.0], [0.0, 0.0, 44.986]], "sites_fractional": [["Ga", 0.9976, 0.5034, 0.6238], ["Ga", 0.1619, 0.8317, 0.6225], ["Ga", 0.9999, 0.0043, 0.623], ["Ga", 0.1682, 0.3359, 0.6228], ["Ga", 0.3367, 0.6726, 0.6228], ["Ga", 0.3328, 0.1733, 0.6211], ["Ga", 0.4963, 0.5013, 0.6244], ["Ga", 0.6649, 0.836, 0.6235], ["Ga", 0.4944, 0.003, 0.6225], ["Ga", 0.6666, 0.3352, 0.6245], ["Ga", 0.833, 0.6686, 0.6242], ["Ga", 0.8334, 0.17, 0.6238], ["N", 0.1664, 0.667, 0.6092], ["N", 0.3282, 0.0022, 0.6089], ["N", 0.1649, 0.1699, 0.6083], ["N", 0.3334, 0.5028, 0.6091], ["N", 0.5009, 0.839, 0.609], ["N", 0.5024, 0.3388, 0.6094], ["N", 0.6643, 0.6678, 0.6106], ["N", 0.8311, 0.0026, 0.6094], ["N", 0.6655, 0.1687, 0.6097], ["N", 0.8325, 0.5027, 0.6095], ["N", 0.9967, 0.8352, 0.6092], ["N", 0.0003, 0.3366, 0.6101], ["Ga", 0.1665, 0.6663, 0.5658], ["Ga", 0.3326, 0.9999, 0.5655], ["Ga", 0.1661, 0.1668, 0.5653], ["Ga", 0.3337, 0.5002, 0.5658], ["Ga", 0.5004, 0.8341, 0.5657], ["Ga", 0.5012, 0.3347, 0.5659], ["Ga", 0.6664, 0.6666, 0.5664], ["Ga", 0.8329, 0.0004, 0.566], ["Ga", 0.6668, 0.1672, 0.5661], ["Ga", 0.8332, 0.5004, 0.5661], ["Ga", 0.9993, 0.8334, 0.5659], ["Ga", 0.0001, 0.3338, 0.5661], ["N", 0.0, 0.5, 0.5517], ["N", 0.1667, 0.8333, 0.5517], ["N", 0.0, 0.0, 0.5517], ["N", 0.1667, 0.3333, 0.5517], ["N", 0.3333, 0.6667, 0.5517], ["N", 0.3333, 0.1667, 0.5517], ["N", 0.5, 0.5, 0.5517], ["N", 0.6667, 0.8333, 0.5517], ["N", 0.5, 0.0, 0.5517], ["N", 0.6667, 0.3333, 0.5517], ["N", 0.8333, 0.6667, 0.5517], ["N", 0.8333, 0.1667, 0.5517], ["Ga", 0.0, 0.5, 0.5082], ["Ga", 0.1667, 0.8333, 0.5082], ["Ga", 0.0, 0.0, 0.5082], ["Ga", 0.1667, 0.3333, 0.5082], ["Ga", 0.3333, 0.6667, 0.5082], ["Ga", 0.3333, 0.1667, 0.5082], ["Ga", 0.5, 0.5, 0.5082], ["Ga", 0.6667, 0.8333, 0.5082], ["Ga", 0.5, 0.0, 0.5082], ["Ga", 0.6667, 0.3333, 0.5082], ["Ga", 0.8333, 0.6667, 0.5082], ["Ga", 0.8333, 0.1667, 0.5082], ["N", 0.1667, 0.6667, 0.494], ["N", 0.3333, 1.0, 0.494], ["N", 0.1667, 0.1667, 0.494], ["N", 0.3333, 0.5, 0.494], ["N", 0.5, 0.8333, 0.494], ["N", 0.5, 0.3333, 0.494], ["N", 0.6667, 0.6667, 0.494], ["N", 0.8333, 1.0, 0.494], ["N", 0.6667, 0.1667, 0.494], ["N", 0.8333, 0.5, 0.494], ["N", 0.0, 0.8333, 0.494], ["N", 1.0, 0.3333, 0.494], ["Ga", 0.1667, 0.6667, 0.4505], ["Ga", 0.3333, 1.0, 0.4505], ["Ga", 0.1667, 0.1667, 0.4505], ["Ga", 0.3333, 0.5, 0.4505], ["Ga", 0.5, 0.8333, 0.4505], ["Ga", 0.5, 0.3333, 0.4505], ["Ga", 0.6667, 0.6667, 0.4505], ["Ga", 0.8333, 1.0, 0.4505], ["Ga", 0.6667, 0.1667, 0.4505], ["Ga", 0.8333, 0.5, 0.4505], ["Ga", 0.0, 0.8333, 0.4505], ["Ga", 1.0, 0.3333, 0.4505], ["N", 0.0, 0.5, 0.4363], ["N", 0.1667, 0.8333, 0.4363], ["N", 0.0, 0.0, 0.4363], ["N", 0.1667, 0.3333, 0.4363], ["N", 0.3333, 0.6667, 0.4363], ["N", 0.3333, 0.1667, 0.4363], ["N", 0.5, 0.5, 0.4363], ["N", 0.6667, 0.8333, 0.4363], ["N", 0.5, 0.0, 0.4363], ["N", 0.6667, 0.3333, 0.4363], ["N", 0.8333, 0.6667, 0.4363], ["N", 0.8333, 0.1667, 0.4363], ["Ga", 0.0, 0.5, 0.3928], ["Ga", 0.1667, 0.8333, 0.3928], ["Ga", 0.0, 0.0, 0.3928], ["Ga", 0.1667, 0.3333, 0.3928], ["Ga", 0.3333, 0.6667, 0.3928], ["Ga", 0.3333, 0.1667, 0.3928], ["Ga", 0.5, 0.5, 0.3928], ["Ga", 0.6667, 0.8333, 0.3928], ["Ga", 0.5, 0.0, 0.3928], ["Ga", 0.6667, 0.3333, 0.3928], ["Ga", 0.8333, 0.6667, 0.3928], ["Ga", 0.8333, 0.1667, 0.3928], ["N", 0.1667, 0.6667, 0.3785], ["N", 0.3333, 1.0, 0.3785], ["N", 0.1667, 0.1667, 0.3785], ["N", 0.3333, 0.5, 0.3785], ["N", 0.5, 0.8333, 0.3785], ["N", 0.5, 0.3333, 0.3785], ["N", 0.6667, 0.6667, 0.3785], ["N", 0.8333, 1.0, 0.3785], ["N", 0.6667, 0.1667, 0.3785], ["N", 0.8333, 0.5, 0.3785], ["N", 0.0, 0.8333, 0.3785], ["N", 1.0, 0.3333, 0.3785], ["H", 0.3333, 1.0, 0.3559], ["H", 0.1667, 0.1667, 0.3559], ["H", 0.3333, 0.5, 0.3559], ["H", 0.5, 0.8333, 0.3559], ["H", 0.6667, 0.6667, 0.3559], ["H", 0.6667, 0.1667, 0.3559], ["H", 0.8333, 0.5, 0.3559], ["H", 0.0, 0.8333, 0.3559], ["H", 1.0, 0.3333, 0.3559], ["Ga", 0.9994, 0.4988, 0.9992], ["Ga", 0.1671, 0.8341, 0.0004], ["Ga", 0.9991, 0.003, 0.0013], ["Ga", 0.1639, 0.3306, 0.0018], ["Ga", 0.3313, 0.6651, 0.9995], ["Ga", 0.3312, 0.1685, 0.999], ["Ga", 0.5023, 0.5043, 0.0014], ["Ga", 0.6677, 0.8355, 0.999], ["Ga", 0.496, 0.0006, 0.998], ["Ga", 0.6652, 0.3352, 0.0084], ["Ga", 0.8305, 0.6679, 0.0004], ["Ga", 0.8307, 0.1632, 0.9987], ["N", 0.165, 0.6657, 0.014], ["N", 0.3335, 0.0015, 0.014], ["N", 0.1666, 0.1664, 0.0153], ["N", 0.3322, 0.5001, 0.0146], ["N", 0.499, 0.8352, 0.0128], ["N", 0.4987, 0.3352, 0.0151], ["N", 0.6671, 0.6712, 0.0151], ["N", 0.8303, 0.0008, 0.0146], ["N", 0.6647, 0.1659, 0.0131], ["N", 0.834, 0.5017, 0.0144], ["N", 0.9999, 0.8339, 0.0142], ["N", 0.9942, 0.3302, 0.0141], ["Ga", 0.1669, 0.6668, 0.0575], ["Ga", 0.3336, 0.0002, 0.0573], ["Ga", 0.1668, 0.1664, 0.0581], ["Ga", 0.333, 0.5003, 0.0579], ["Ga", 0.5, 0.8334, 0.0569], ["Ga", 0.4976, 0.3333, 0.0588], ["Ga", 0.667, 0.668, 0.058], ["Ga", 0.8328, 0.9998, 0.0578], ["Ga", 0.6665, 0.1642, 0.0582], ["Ga", 0.8359, 0.5024, 0.0586], ["Ga", 0.0005, 0.8338, 0.0576], ["Ga", 0.999, 0.3327, 0.0575], ["N", 0.0, 0.5, 0.072], ["N", 0.1667, 0.8333, 0.072], ["N", 0.0, 0.0, 0.072], ["N", 0.1667, 0.3333, 0.072], ["N", 0.3333, 0.6667, 0.072], ["N", 0.3333, 0.1667, 0.072], ["N", 0.5, 0.5, 0.072], ["N", 0.6667, 0.8333, 0.072], ["N", 0.5, 0.0, 0.072], ["N", 0.6667, 0.3333, 0.072], ["N", 0.8333, 0.6667, 0.072], ["N", 0.8333, 0.1667, 0.072], ["Ga", 0.0, 0.5, 0.1155], ["Ga", 0.1667, 0.8333, 0.1155], ["Ga", 0.0, 0.0, 0.1155], ["Ga", 0.1667, 0.3333, 0.1155], ["Ga", 0.3333, 0.6667, 0.1155], ["Ga", 0.3333, 0.1667, 0.1155], ["Ga", 0.5, 0.5, 0.1155], ["Ga", 0.6667, 0.8333, 0.1155], ["Ga", 0.5, 0.0, 0.1155], ["Ga", 0.6667, 0.3333, 0.1155], ["Ga", 0.8333, 0.6667, 0.1155], ["Ga", 0.8333, 0.1667, 0.1155], ["N", 0.1667, 0.6667, 0.1297], ["N", 0.3333, 1.0, 0.1297], ["N", 0.1667, 0.1667, 0.1297], ["N", 0.3333, 0.5, 0.1297], ["N", 0.5, 0.8333, 0.1297], ["N", 0.5, 0.3333, 0.1297], ["N", 0.6667, 0.6667, 0.1297], ["N", 0.8333, 1.0, 0.1297], ["N", 0.6667, 0.1667, 0.1297], ["N", 0.8333, 0.5, 0.1297], ["N", 0.0, 0.8333, 0.1297], ["N", 1.0, 0.3333, 0.1297], ["Ga", 0.1667, 0.6667, 0.1732], ["Ga", 0.3333, 1.0, 0.1732], ["Ga", 0.1667, 0.1667, 0.1732], ["Ga", 0.3333, 0.5, 0.1732], ["Ga", 0.5, 0.8333, 0.1732], ["Ga", 0.5, 0.3333, 0.1732], ["Ga", 0.6667, 0.6667, 0.1732], ["Ga", 0.8333, 1.0, 0.1732], ["Ga", 0.6667, 0.1667, 0.1732], ["Ga", 0.8333, 0.5, 0.1732], ["Ga", 0.0, 0.8333, 0.1732], ["Ga", 1.0, 0.3333, 0.1732], ["N", 0.0, 0.5, 0.1874], ["N", 0.1667, 0.8333, 0.1874], ["N", 0.0, 0.0, 0.1874], ["N", 0.1667, 0.3333, 0.1874], ["N", 0.3333, 0.6667, 0.1874], ["N", 0.3333, 0.1667, 0.1874], ["N", 0.5, 0.5, 0.1874], ["N", 0.6667, 0.8333, 0.1874], ["N", 0.5, 0.0, 0.1874], ["N", 0.6667, 0.3333, 0.1874], ["N", 0.8333, 0.6667, 0.1874], ["N", 0.8333, 0.1667, 0.1874], ["Ga", 0.0, 0.5, 0.2309], ["Ga", 0.1667, 0.8333, 0.2309], ["Ga", 0.0, 0.0, 0.2309], ["Ga", 0.1667, 0.3333, 0.2309], ["Ga", 0.3333, 0.6667, 0.2309], ["Ga", 0.3333, 0.1667, 0.2309], ["Ga", 0.5, 0.5, 0.2309], ["Ga", 0.6667, 0.8333, 0.2309], ["Ga", 0.5, 0.0, 0.2309], ["Ga", 0.6667, 0.3333, 0.2309], ["Ga", 0.8333, 0.6667, 0.2309], ["Ga", 0.8333, 0.1667, 0.2309], ["N", 0.1667, 0.6667, 0.2452], ["N", 0.3333, 1.0, 0.2452], ["N", 0.1667, 0.1667, 0.2452], ["N", 0.3333, 0.5, 0.2452], ["N", 0.5, 0.8333, 0.2452], ["N", 0.5, 0.3333, 0.2452], ["N", 0.6667, 0.6667, 0.2452], ["N", 0.8333, 1.0, 0.2452], ["N", 0.6667, 0.1667, 0.2452], ["N", 0.8333, 0.5, 0.2452], ["N", 0.0, 0.8333, 0.2452], ["N", 1.0, 0.3333, 0.2452], ["H", 0.3333, 1.0, 0.2678], ["H", 0.1667, 0.1667, 0.2678], ["H", 0.3333, 0.5, 0.2678], ["H", 0.5, 0.8333, 0.2678], ["H", 0.6667, 0.6667, 0.2678], ["H", 0.6667, 0.1667, 0.2678], ["H", 0.8333, 0.5, 0.2678], ["H", 0.0, 0.8333, 0.2678], ["H", 1.0, 0.3333, 0.2678], ["O", 0.8339, 0.178, 0.6656], ["O", 0.6686, 0.162, 0.7204], ["O", 0.3543, 0.6739, 0.6633], ["O", 0.3443, 0.6985, 0.8412], ["O", 0.0903, 0.2945, 0.8522], ["O", 0.1416, 0.9832, 0.9028], ["Tm", 0.8286, 0.3392, 0.6957], ["Tm", 0.9898, 0.8339, 0.937], ["O", 0.1905, 0.3907, 0.7801], ["Tm", 0.3526, 0.8537, 0.7489], ["O", 0.0176, 0.8624, 0.7158], ["O", 0.8235, 0.6653, 0.9602], ["Tm", 0.0008, 0.3219, 0.934], ["O", 0.4824, 0.0578, 0.8349], ["O", 0.9646, 0.6187, 0.8428], ["O", 0.1747, 0.4917, 0.9077], ["O", 0.5338, 0.0194, 0.7723], ["Tm", 0.3341, 0.4646, 0.9367], ["O", 0.4851, 0.1682, 0.9008], ["Tm", 0.6684, 0.1418, 0.8104], ["Tm", 0.8322, 0.469, 0.8089], ["O", 0.4891, 0.5192, 0.7753], ["O", 0.3304, 0.0188, 0.7298], ["Ga", 0.8484, 0.9951, 0.9353], ["Tm", 0.8686, 0.1823, 0.8685], ["Tm", 0.4609, 0.6678, 0.8003], ["O", 0.0, 0.4903, 0.9587], ["Tm", 0.7137, 0.0156, 0.7529], ["O", 0.6612, 0.8385, 0.6654], ["O", 0.3287, 0.8354, 0.9088], ["Tm", 0.1089, 0.9706, 0.7562], ["O", 0.3428, 0.1779, 0.9595], ["O", 0.826, 0.5096, 0.7186], ["O", 0.8274, 0.0111, 0.715], ["O", 0.3029, 0.686, 0.7789], ["O", 0.079, 0.0069, 0.8407], ["O", 0.3323, 0.1857, 0.6622], ["O", 0.3179, 0.5083, 0.7196], ["O", 0.3526, 0.2033, 0.7803], ["Tm", 0.8459, 0.8509, 0.6901], ["Tm", 0.3193, 0.5224, 0.87], ["Tm", 0.5228, 0.1967, 0.7484], ["O", 0.9217, 0.8083, 0.7766], ["O", 0.3305, 0.6608, 0.958], ["O", 0.9978, 0.5097, 0.6655], ["Tm", 0.4184, 0.8975, 0.8656], ["O", 0.3421, 0.3562, 0.8962], ["Ga", 0.4945, 0.3259, 0.8821], ["O", 0.0172, 0.5323, 0.7872], ["O", 0.7129, 0.5732, 0.8036], ["O", 0.1581, 0.3279, 0.9614], ["O", 0.8137, 0.0613, 0.8292], ["O", 0.6353, 0.304, 0.7894], ["Tm", 0.6558, 0.4915, 0.6918], ["Tm", 0.0122, 0.1774, 0.6939], ["O", 0.6756, 0.8499, 0.9573], ["Tm", 0.0239, 0.8185, 0.8674], ["Tm", 0.1674, 0.7059, 0.8139], ["O", 0.6305, 0.0013, 0.8979], ["Tm", 0.6669, 0.6382, 0.928], ["O", 0.5238, 0.8579, 0.722], ["Tm", 0.6422, 0.0096, 0.6864], ["O", 0.3622, 0.2385, 0.848], ["O", 0.1546, 0.8244, 0.6632], ["O", 0.8398, 0.3132, 0.903], ["O", 0.1683, 0.8341, 0.9588], ["Ga", 0.6761, 0.609, 0.8424], ["O", 0.6553, 0.4665, 0.9047], ["Tm", 0.8329, 0.4777, 0.8799], ["O", 0.8282, 0.8413, 0.9126], ["Tm", 0.3014, 0.0067, 0.6837], ["O", 0.4811, 0.4912, 0.667], ["O", 0.8179, 0.3148, 0.8409], ["O", 0.4873, 0.5529, 0.8379], ["Tm", 0.4956, 0.6782, 0.6968], ["O", 0.8158, 0.7756, 0.8515], ["O", 0.475, 0.0059, 0.6636], ["Tm", 0.1791, 0.5219, 0.6859], ["O", 0.1782, 0.6756, 0.7201], ["O", 0.1946, 0.2007, 0.7159], ["O", 0.985, 0.9998, 0.9609], ["O", 0.6797, 0.3462, 0.6651], ["O", 0.6746, 0.6769, 0.716], ["Tm", 0.1293, 0.5075, 0.7531], ["O", 0.2216, 0.8639, 0.849], ["Tm", 0.1519, 0.6571, 0.9302], ["Tm", 0.6506, 0.1637, 0.9244], ["O", 0.0297, 0.0827, 0.7825], ["O", 0.8323, 0.6712, 0.6658], ["O", 0.9944, 0.0185, 0.6633], ["O", 0.1818, 0.3421, 0.6649], ["O", 0.2124, 0.8843, 0.7853], ["Tm", 0.8828, 0.9167, 0.8122], ["O", 0.9864, 0.6707, 0.9049], ["O", 0.9669, 0.1384, 0.9061], ["O", 0.8365, 0.2012, 0.7775], ["O", 0.0176, 0.3609, 0.7158], ["O", 0.5134, 0.52, 0.9612], ["Tm", 0.3197, 0.0249, 0.9306], ["O", 0.4786, 0.3413, 0.7189], ["O", 0.4773, 0.6465, 0.9056], ["O", 0.6439, 0.4265, 0.8506], ["O", 0.816, 0.1481, 0.9563], ["Ga", 0.3328, 0.3208, 0.6864], ["Tm", 0.3173, 0.3502, 0.7508], ["Tm", 0.1598, 0.1646, 0.8761], ["O", 0.5007, 0.0107, 0.9563], ["Tm", 0.009, 0.6839, 0.6962], ["O", 0.6686, 0.8221, 0.7835], ["Tm", 0.289, 0.0475, 0.8208], ["Tm", 0.0142, 0.2424, 0.8034], ["Tm", 0.5, 0.8261, 0.9311], ["Tm", 0.719, 0.6726, 0.7623], ["Tm", 0.4982, 0.3745, 0.8095]]}, "structure_after_r2scan": {"lattice_angstrom": [[9.567, 5.524, 0.0], [-9.567, 5.524, 0.0], [0.0, 0.0, 44.986]], "sites_fractional": [["Ga", 0.9985, 0.5021, 0.6234], ["Ga", 0.1648, 0.8323, 0.6232], ["Ga", 0.0026, 0.0024, 0.6228], ["Ga", 0.1673, 0.3338, 0.6213], ["Ga", 0.3386, 0.6717, 0.6226], ["Ga", 0.3356, 0.1732, 0.6216], ["Ga", 0.4995, 0.5002, 0.6233], ["Ga", 0.6661, 0.835, 0.6234], ["Ga", 0.4908, 0.0025, 0.6242], ["Ga", 0.6682, 0.333, 0.6242], ["Ga", 0.8343, 0.6665, 0.6241], ["Ga", 0.8329, 0.1676, 0.624], ["N", 0.1681, 0.6666, 0.6093], ["N", 0.3279, 0.0021, 0.6086], ["N", 0.1667, 0.1685, 0.608], ["N", 0.3348, 0.5015, 0.6087], ["N", 0.502, 0.8398, 0.6093], ["N", 0.5048, 0.3377, 0.6088], ["N", 0.6666, 0.6676, 0.6101], ["N", 0.8338, 0.0015, 0.6095], ["N", 0.665, 0.1655, 0.6098], ["N", 0.8337, 0.5013, 0.6092], ["N", 0.998, 0.8331, 0.6091], ["N", 0.9992, 0.3347, 0.6096], ["Ga", 0.1668, 0.6666, 0.5661], ["Ga", 0.3327, 0.0, 0.5657], ["Ga", 0.1665, 0.1665, 0.5653], ["Ga", 0.334, 0.5004, 0.5657], ["Ga", 0.5006, 0.8348, 0.5661], ["Ga", 0.5014, 0.3343, 0.5658], ["Ga", 0.6669, 0.6668, 0.5664], ["Ga", 0.8333, 0.0004, 0.5662], ["Ga", 0.6663, 0.1664, 0.5665], ["Ga", 0.8333, 0.5003, 0.5661], ["Ga", 0.9996, 0.8331, 0.5661], ["Ga", 0.9994, 0.3335, 0.5661], ["N", 0.0, 0.5, 0.5517], ["N", 0.1667, 0.8333, 0.5517], ["N", 0.0, 0.0, 0.5517], ["N", 0.1667, 0.3333, 0.5517], ["N", 0.3333, 0.6667, 0.5517], ["N", 0.3333, 0.1667, 0.5517], ["N", 0.5, 0.5, 0.5517], ["N", 0.6667, 0.8333, 0.5517], ["N", 0.5, 0.0, 0.5517], ["N", 0.6667, 0.3333, 0.5517], ["N", 0.8333, 0.6667, 0.5517], ["N", 0.8333, 0.1667, 0.5517], ["Ga", 0.0, 0.5, 0.5082], ["Ga", 0.1667, 0.8333, 0.5082], ["Ga", 0.0, 0.0, 0.5082], ["Ga", 0.1667, 0.3333, 0.5082], ["Ga", 0.3333, 0.6667, 0.5082], ["Ga", 0.3333, 0.1667, 0.5082], ["Ga", 0.5, 0.5, 0.5082], ["Ga", 0.6667, 0.8333, 0.5082], ["Ga", 0.5, 0.0, 0.5082], ["Ga", 0.6667, 0.3333, 0.5082], ["Ga", 0.8333, 0.6667, 0.5082], ["Ga", 0.8333, 0.1667, 0.5082], ["N", 0.1667, 0.6667, 0.494], ["N", 0.3333, 1.0, 0.494], ["N", 0.1667, 0.1667, 0.494], ["N", 0.3333, 0.5, 0.494], ["N", 0.5, 0.8333, 0.494], ["N", 0.5, 0.3333, 0.494], ["N", 0.6667, 0.6667, 0.494], ["N", 0.8333, 1.0, 0.494], ["N", 0.6667, 0.1667, 0.494], ["N", 0.8333, 0.5, 0.494], ["N", 0.0, 0.8333, 0.494], ["N", 1.0, 0.3333, 0.494], ["Ga", 0.1667, 0.6667, 0.4505], ["Ga", 0.3333, 1.0, 0.4505], ["Ga", 0.1667, 0.1667, 0.4505], ["Ga", 0.3333, 0.5, 0.4505], ["Ga", 0.5, 0.8333, 0.4505], ["Ga", 0.5, 0.3333, 0.4505], ["Ga", 0.6667, 0.6667, 0.4505], ["Ga", 0.8333, 1.0, 0.4505], ["Ga", 0.6667, 0.1667, 0.4505], ["Ga", 0.8333, 0.5, 0.4505], ["Ga", 0.0, 0.8333, 0.4505], ["Ga", 1.0, 0.3333, 0.4505], ["N", 0.0, 0.5, 0.4363], ["N", 0.1667, 0.8333, 0.4363], ["N", 0.0, 0.0, 0.4363], ["N", 0.1667, 0.3333, 0.4363], ["N", 0.3333, 0.6667, 0.4363], ["N", 0.3333, 0.1667, 0.4363], ["N", 0.5, 0.5, 0.4363], ["N", 0.6667, 0.8333, 0.4363], ["N", 0.5, 0.0, 0.4363], ["N", 0.6667, 0.3333, 0.4363], ["N", 0.8333, 0.6667, 0.4363], ["N", 0.8333, 0.1667, 0.4363], ["Ga", 0.0, 0.5, 0.3928], ["Ga", 0.1667, 0.8333, 0.3928], ["Ga", 0.0, 0.0, 0.3928], ["Ga", 0.1667, 0.3333, 0.3928], ["Ga", 0.3333, 0.6667, 0.3928], ["Ga", 0.3333, 0.1667, 0.3928], ["Ga", 0.5, 0.5, 0.3928], ["Ga", 0.6667, 0.8333, 0.3928], ["Ga", 0.5, 0.0, 0.3928], ["Ga", 0.6667, 0.3333, 0.3928], ["Ga", 0.8333, 0.6667, 0.3928], ["Ga", 0.8333, 0.1667, 0.3928], ["N", 0.1667, 0.6667, 0.3785], ["N", 0.3333, 1.0, 0.3785], ["N", 0.1667, 0.1667, 0.3785], ["N", 0.3333, 0.5, 0.3785], ["N", 0.5, 0.8333, 0.3785], ["N", 0.5, 0.3333, 0.3785], ["N", 0.6667, 0.6667, 0.3785], ["N", 0.8333, 1.0, 0.3785], ["N", 0.6667, 0.1667, 0.3785], ["N", 0.8333, 0.5, 0.3785], ["N", 0.0, 0.8333, 0.3785], ["N", 1.0, 0.3333, 0.3785], ["H", 0.3333, 1.0, 0.3559], ["H", 0.1667, 0.1667, 0.3559], ["H", 0.3333, 0.5, 0.3559], ["H", 0.5, 0.8333, 0.3559], ["H", 0.6667, 0.6667, 0.3559], ["H", 0.6667, 0.1667, 0.3559], ["H", 0.8333, 0.5, 0.3559], ["H", 0.0, 0.8333, 0.3559], ["H", 1.0, 0.3333, 0.3559], ["Ga", 0.0007, 0.4957, 0.9993], ["Ga", 0.1686, 0.8311, 0.0006], ["Ga", 0.0007, 0.0007, 0.0014], ["Ga", 0.1656, 0.3284, 0.0023], ["Ga", 0.3328, 0.6621, 0.9995], ["Ga", 0.3327, 0.1666, 0.9987], ["Ga", 0.5041, 0.5031, 0.0017], ["Ga", 0.6703, 0.8339, 0.9992], ["Ga", 0.4971, 0.9971, 0.9981], ["Ga", 0.666, 0.3336, 0.0079], ["Ga", 0.8316, 0.6649, 0.0006], ["Ga", 0.8322, 0.1611, 0.9989], ["N", 0.1666, 0.6631, 0.0141], ["N", 0.3348, 0.9994, 0.014], ["N", 0.1681, 0.1637, 0.0154], ["N", 0.3337, 0.498, 0.015], ["N", 0.5007, 0.8325, 0.013], ["N", 0.4996, 0.3334, 0.0152], ["N", 0.6691, 0.6697, 0.0154], ["N", 0.8325, 0.9992, 0.0149], ["N", 0.6657, 0.1643, 0.0132], ["N", 0.8356, 0.499, 0.0146], ["N", 0.0013, 0.8315, 0.0143], ["N", 0.9959, 0.3278, 0.0145], ["Ga", 0.1671, 0.6664, 0.0574], ["Ga", 0.3336, 0.0001, 0.0571], ["Ga", 0.167, 0.166, 0.058], ["Ga", 0.3332, 0.5003, 0.0579], ["Ga", 0.5001, 0.833, 0.0568], ["Ga", 0.4977, 0.333, 0.0586], ["Ga", 0.6673, 0.668, 0.058], ["Ga", 0.8331, 0.9997, 0.0578], ["Ga", 0.6665, 0.164, 0.0579], ["Ga", 0.8358, 0.5019, 0.0584], ["Ga", 0.0007, 0.8335, 0.0575], ["Ga", 0.9991, 0.3325, 0.0575], ["N", 0.0, 0.5, 0.072], ["N", 0.1667, 0.8333, 0.072], ["N", 0.0, 0.0, 0.072], ["N", 0.1667, 0.3333, 0.072], ["N", 0.3333, 0.6667, 0.072], ["N", 0.3333, 0.1667, 0.072], ["N", 0.5, 0.5, 0.072], ["N", 0.6667, 0.8333, 0.072], ["N", 0.5, 0.0, 0.072], ["N", 0.6667, 0.3333, 0.072], ["N", 0.8333, 0.6667, 0.072], ["N", 0.8333, 0.1667, 0.072], ["Ga", 0.0, 0.5, 0.1155], ["Ga", 0.1667, 0.8333, 0.1155], ["Ga", 0.0, 0.0, 0.1155], ["Ga", 0.1667, 0.3333, 0.1155], ["Ga", 0.3333, 0.6667, 0.1155], ["Ga", 0.3333, 0.1667, 0.1155], ["Ga", 0.5, 0.5, 0.1155], ["Ga", 0.6667, 0.8333, 0.1155], ["Ga", 0.5, 0.0, 0.1155], ["Ga", 0.6667, 0.3333, 0.1155], ["Ga", 0.8333, 0.6667, 0.1155], ["Ga", 0.8333, 0.1667, 0.1155], ["N", 0.1667, 0.6667, 0.1297], ["N", 0.3333, 1.0, 0.1297], ["N", 0.1667, 0.1667, 0.1297], ["N", 0.3333, 0.5, 0.1297], ["N", 0.5, 0.8333, 0.1297], ["N", 0.5, 0.3333, 0.1297], ["N", 0.6667, 0.6667, 0.1297], ["N", 0.8333, 1.0, 0.1297], ["N", 0.6667, 0.1667, 0.1297], ["N", 0.8333, 0.5, 0.1297], ["N", 0.0, 0.8333, 0.1297], ["N", 1.0, 0.3333, 0.1297], ["Ga", 0.1667, 0.6667, 0.1732], ["Ga", 0.3333, 1.0, 0.1732], ["Ga", 0.1667, 0.1667, 0.1732], ["Ga", 0.3333, 0.5, 0.1732], ["Ga", 0.5, 0.8333, 0.1732], ["Ga", 0.5, 0.3333, 0.1732], ["Ga", 0.6667, 0.6667, 0.1732], ["Ga", 0.8333, 1.0, 0.1732], ["Ga", 0.6667, 0.1667, 0.1732], ["Ga", 0.8333, 0.5, 0.1732], ["Ga", 0.0, 0.8333, 0.1732], ["Ga", 1.0, 0.3333, 0.1732], ["N", 0.0, 0.5, 0.1874], ["N", 0.1667, 0.8333, 0.1874], ["N", 0.0, 0.0, 0.1874], ["N", 0.1667, 0.3333, 0.1874], ["N", 0.3333, 0.6667, 0.1874], ["N", 0.3333, 0.1667, 0.1874], ["N", 0.5, 0.5, 0.1874], ["N", 0.6667, 0.8333, 0.1874], ["N", 0.5, 0.0, 0.1874], ["N", 0.6667, 0.3333, 0.1874], ["N", 0.8333, 0.6667, 0.1874], ["N", 0.8333, 0.1667, 0.1874], ["Ga", 0.0, 0.5, 0.2309], ["Ga", 0.1667, 0.8333, 0.2309], ["Ga", 0.0, 0.0, 0.2309], ["Ga", 0.1667, 0.3333, 0.2309], ["Ga", 0.3333, 0.6667, 0.2309], ["Ga", 0.3333, 0.1667, 0.2309], ["Ga", 0.5, 0.5, 0.2309], ["Ga", 0.6667, 0.8333, 0.2309], ["Ga", 0.5, 0.0, 0.2309], ["Ga", 0.6667, 0.3333, 0.2309], ["Ga", 0.8333, 0.6667, 0.2309], ["Ga", 0.8333, 0.1667, 0.2309], ["N", 0.1667, 0.6667, 0.2452], ["N", 0.3333, 1.0, 0.2452], ["N", 0.1667, 0.1667, 0.2452], ["N", 0.3333, 0.5, 0.2452], ["N", 0.5, 0.8333, 0.2452], ["N", 0.5, 0.3333, 0.2452], ["N", 0.6667, 0.6667, 0.2452], ["N", 0.8333, 1.0, 0.2452], ["N", 0.6667, 0.1667, 0.2452], ["N", 0.8333, 0.5, 0.2452], ["N", 0.0, 0.8333, 0.2452], ["N", 1.0, 0.3333, 0.2452], ["H", 0.3333, 1.0, 0.2678], ["H", 0.1667, 0.1667, 0.2678], ["H", 0.3333, 0.5, 0.2678], ["H", 0.5, 0.8333, 0.2678], ["H", 0.6667, 0.6667, 0.2678], ["H", 0.6667, 0.1667, 0.2678], ["H", 0.8333, 0.5, 0.2678], ["H", 0.0, 0.8333, 0.2678], ["H", 1.0, 0.3333, 0.2678], ["O", 0.833, 0.1674, 0.6656], ["O", 0.6747, 0.1519, 0.7209], ["O", 0.3579, 0.6682, 0.6629], ["O", 0.3461, 0.6818, 0.8412], ["O", 0.096, 0.2836, 0.8529], ["O", 0.1442, 0.9701, 0.9032], ["Tm", 0.83, 0.3301, 0.6959], ["Tm", 0.9922, 0.8241, 0.9375], ["O", 0.1891, 0.3707, 0.7775], ["Tm", 0.3521, 0.8383, 0.7482], ["O", 0.0355, 0.867, 0.714], ["O", 0.8244, 0.6557, 0.9606], ["Tm", 0.0034, 0.3115, 0.9343], ["O", 0.4833, 0.0387, 0.8349], ["O", 0.9676, 0.6031, 0.8439], ["O", 0.1782, 0.4804, 0.9084], ["O", 0.5363, 0.0007, 0.7723], ["Tm", 0.3374, 0.4485, 0.9367], ["O", 0.4865, 0.153, 0.9005], ["Tm", 0.6703, 0.124, 0.8106], ["Tm", 0.8316, 0.4524, 0.8104], ["O", 0.4871, 0.5021, 0.7753], ["O", 0.3278, 0.0058, 0.7308], ["Ga", 0.8506, 0.9844, 0.9353], ["Tm", 0.8656, 0.1632, 0.8692], ["Tm", 0.4625, 0.6533, 0.8001], ["O", 0.0039, 0.4821, 0.959], ["Tm", 0.7171, 0.9998, 0.7524], ["O", 0.6656, 0.8355, 0.6651], ["O", 0.3334, 0.827, 0.9096], ["Tm", 0.1105, 0.9532, 0.758], ["O", 0.3486, 0.1757, 0.9592], ["O", 0.8321, 0.5044, 0.7182], ["O", 0.8346, 0.0022, 0.7148], ["O", 0.3014, 0.6668, 0.7781], ["O", 0.0814, 0.9914, 0.841], ["O", 0.3407, 0.1976, 0.662], ["O", 0.3279, 0.4764, 0.7133], ["O", 0.3503, 0.1853, 0.7807], ["Tm", 0.8484, 0.8435, 0.6899], ["Tm", 0.3147, 0.5028, 0.8697], ["Tm", 0.5246, 0.18, 0.7489], ["O", 0.9203, 0.7898, 0.7755], ["O", 0.3334, 0.6521, 0.9584], ["O", 0.9998, 0.5043, 0.6651], ["Tm", 0.4217, 0.8819, 0.8659], ["O", 0.3438, 0.3407, 0.896], ["Ga", 0.4965, 0.3107, 0.8822], ["O", 0.0181, 0.513, 0.7893], ["O", 0.7128, 0.5584, 0.8044], ["O", 0.1612, 0.3202, 0.9622], ["O", 0.8145, 0.0438, 0.8295], ["O", 0.6349, 0.2863, 0.7905], ["Tm", 0.6542, 0.4781, 0.6924], ["Tm", 0.0123, 0.1692, 0.6937], ["O", 0.6808, 0.8454, 0.9578], ["Tm", 0.027, 0.803, 0.8677], ["Tm", 0.1713, 0.6895, 0.8147], ["O", 0.6371, 0.9914, 0.8984], ["Tm", 0.6691, 0.6253, 0.9277], ["O", 0.5251, 0.8465, 0.7215], ["Tm", 0.6279, 0.0021, 0.6859], ["O", 0.365, 0.2228, 0.8482], ["O", 0.155, 0.8248, 0.6635], ["O", 0.8435, 0.3002, 0.9034], ["O", 0.1717, 0.8266, 0.9592], ["Ga", 0.6755, 0.5931, 0.8432], ["O", 0.6554, 0.448, 0.906], ["Tm", 0.8353, 0.4639, 0.8809], ["O", 0.8293, 0.8298, 0.9129], ["Tm", 0.2478, 0.014, 0.6883], ["O", 0.4915, 0.4918, 0.6655], ["O", 0.8171, 0.2968, 0.8419], ["O", 0.4873, 0.5368, 0.8381], ["Tm", 0.503, 0.6728, 0.6954], ["O", 0.818, 0.7588, 0.8518], ["O", 0.4651, 0.006, 0.6644], ["Tm", 0.1806, 0.5172, 0.6854], ["O", 0.1781, 0.6584, 0.7203], ["O", 0.202, 0.183, 0.7127], ["O", 0.988, 0.9922, 0.9611], ["O", 0.6867, 0.3417, 0.6646], ["O", 0.6797, 0.67, 0.7154], ["Tm", 0.1199, 0.4887, 0.754], ["O", 0.2248, 0.8477, 0.8496], ["Tm", 0.1566, 0.6474, 0.9304], ["Tm", 0.6541, 0.1544, 0.925], ["O", 0.0304, 0.0641, 0.7835], ["O", 0.8348, 0.6641, 0.6656], ["O", 0.0095, 0.0117, 0.6636], ["O", 0.1737, 0.3349, 0.663], ["O", 0.2134, 0.8662, 0.786], ["Tm", 0.8798, 0.8969, 0.8121], ["O", 0.987, 0.6581, 0.9059], ["O", 0.9703, 0.1266, 0.9069], ["O", 0.8409, 0.1861, 0.7777], ["O", 0.0214, 0.3515, 0.7149], ["O", 0.5179, 0.517, 0.9618], ["Tm", 0.3235, 0.016, 0.931], ["O", 0.4985, 0.3348, 0.723], ["O", 0.4788, 0.6319, 0.9061], ["O", 0.6468, 0.4127, 0.8513], ["O", 0.8179, 0.1435, 0.9572], ["Ga", 0.3283, 0.3341, 0.684], ["Tm", 0.3228, 0.33, 0.7497], ["Tm", 0.1613, 0.1485, 0.8764], ["O", 0.5018, 0.0009, 0.9566], ["Tm", 0.0124, 0.6764, 0.6955], ["O", 0.6711, 0.8046, 0.7832], ["Tm", 0.2909, 0.0312, 0.8212], ["Tm", 0.0189, 0.2281, 0.8037], ["Tm", 0.5037, 0.8134, 0.9312], ["Tm", 0.7163, 0.6498, 0.7619], ["Tm", 0.4984, 0.3583, 0.8098]]}, "definitions": "The barrier for holes is the channel's valence edge less the insulator's, and that for electrons is the insulator's conduction edge less the channel's. By our own rule, the glass's valence edge passes over one filled level for every 20 anions, which in oxides usually puts it 0.2 to 0.7 eV under the highest, and with nitrogen can put it further. Its conduction edge passes over up to as many empty levels that are spread over fewer than ten atoms.", "run_times": ["r²SCAN and HSE06 on the channel's crystal in our DFT code (4 atoms): 11 s on 16 vCPUs (Intel Xeon).", "melt, quench and vibrations of the glass with PET-MAD, 6 runs (100 atoms): 1,895 to 3,968 s each on 4 vCPUs (AMD EPYC).", "r²SCAN relaxation of the glass in our DFT code, 6 runs (100 atoms): 242 to 997 s each on 16 vCPUs (AMD EPYC, Intel Xeon).", "levels of the glass in our DFT code, once with HSE06 and twice with dielectric-dependent PBE0, 6 runs (100 atoms): 244 to 625 s each on 16 vCPUs (AMD EPYC, Intel Xeon).", "melt and quench of the insulator on the channel with PET-MAD, 10 runs (282 atoms): 1,004 to 2,566 s each on 16 vCPUs (AMD EPYC, Intel Xeon).", "r²SCAN relaxation of the stack in our DFT code, 10 runs (372 atoms): 448 to 1,087 s each on 16 vCPUs (AMD EPYC, Intel Xeon)."]}